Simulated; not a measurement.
{"formula": "C18H18OSi", "space_group": "P2_1", "property": "relaxed structure and formation energy", "method": {"name": "r²SCAN+rVV10", "program": "dft", "known_error": "On molecular and organic crystals with hydrogen in our tests, none with a Hubbard U, it put 14 formation energies 0.1 eV per atom below their measured enthalpies, and made volumes 5% too small, on average. Its competing phases and elements may have used any of our builds. Put on one zero, their energies agreed within 0.13 meV per atom in nine of ten, but about one magnetic run in fifty ended in another state."}, "notes": ["The hull is built from a list of measured and predicted phases of these elements, in the same method. Most of those were relaxed by a learned potential and then loosely by DFT, which in a few left the potential's cell as it was.", "The formation energy leaves out zero-point energy, which matters with so much hydrogen.", "The cohesive energy is relative to free atoms, and not to free molecules.", "An organic compound can lie far above the hull and still keep, since its bonds change only over high barriers.", "The groups are judged by their atoms' distances, and leave out bonds to metals.", "A label such as H1 counts that element's sites, in the structure's order.", "Our list of phases has no other structure of this formula, so none was compared.", "In a crystal of molecules, the gap in r²SCAN+rVV10 was typically 35 to 45% narrower than by G₀W₀ in our tests."], "values": {"formation_energy_eV_per_atom": -0.071, "energy_above_hull_meV_per_atom": 211, "cohesive_energy_eV_per_atom": 5.03, "band_gap_eV": 3.28, "gap_is_direct": false, "least_direct_gap_eV": 3.29, "density_g_per_cm3": 1.3, "volume_Å3_per_atom": 9.36, "magnetic_order": "none", "covalent_groups_of_non_metals_per_formula_unit": {"C18H18OSi": 1}, "dimensions_of_bonding": 0, "is_polar": true, "nearest_neighbours_Å": {"H–C": 1.08, "C–O": 1.36, "C–C": 1.37, "H–Si": 1.49}, "neighbours": {"H1, H2, H3, H4, H5, H6, H7, H8, H9, H10, H11, H12, H13, H14, H15, H17 and H18": "1 C at 1.08 to 1.10 Å", "H16": "1 Si at 1.49 Å", "Si": "1 H at 1.49 Å and 3 C (1 at 1.86 and 2 at 1.88 Å) [SiHC₃ tetrahedron]", "C1, C3, C4, C7, C9, C10, C12, C13, C14, C15 and C18": "1 H at 1.08 to 1.09 Å and 2 C at 1.37 to 1.42 Å (C–C–C 119 to 122°)", "C2": "1 O at 1.36 Å and 2 C at 1.39 and 1.40 Å", "C5": "3 H (2 at 1.09 and 1 at 1.10 Å) and 1 O at 1.42 Å", "C6 and C11": "2 C at 1.38 to 1.43 Å (118° apart) and 1 Si at 1.88 Å", "C8": "3 H at 1.09 Å and 1 Si at 1.86 Å", "C16 and C17": "3 C at 1.41 to 1.43 Å", "O": "2 C at 1.36 and 1.42 Å (117° apart)"}, "lowest_mixture_of_other_formulas": [{"formula": "CH4", "space_group": "I-43m", "share_of_atoms": 0.592, "formation_energy_eV_per_atom": -0.258, "structure_is_from": "the Materials Project"}, {"formula": "C", "share_of_atoms": 0.342}, {"formula": "SiO2", "space_group": "P3_221", "share_of_atoms": 0.04, "formation_energy_eV_per_atom": -3.055, "structure_is_from": "the Materials Project"}, {"formula": "SiC", "space_group": "P6_3mc", "share_of_atoms": 0.026, "formation_energy_eV_per_atom": -0.324, "structure_is_from": "the Materials Project"}], "energy_above_that_mixture_meV_per_atom": 211}, "structure": {"cell": {"a": 7.77, "b": 8.426, "c": 11.472, "beta": 108.79}, "sites": [["H", "2a", 0.0375, 0, 0.2307], ["H", "2a", 0.0634, 0.2048, 0.7243], ["H", "2a", 0.0351, 0.9155, 0.4437], ["H", "2a", 0.0989, 0.201, 0.1166], ["H", "2a", 0.1393, 0.5432, 0.9091], ["H", "2a", 0.1626, 0.7047, 0.1651], ["H", "2a", 0.1261, 0.7321, 0.509], ["H", "2a", 0.1921, 0.4453, 0.7872], ["H", "2a", 0.2074, 0.1564, 0.4282], ["H", "2a", 0.2468, 0.4493, 0.0898], ["H", "2a", 0.2506, 0.8517, 0.4376], ["H", "2a", 0.2818, 0.432, 0.3924], ["H", "2a", 0.2961, 0.0317, 0.0006], ["H", "2a", 0.3866, 0.7587, 0.9609], ["H", "2a", 0.3942, 0.1366, 0.214], ["H", "2a", 0.4386, 0.8655, 0.7167], ["H", "2a", 0.4479, 0.0871, 0.8674], ["H", "2a", 0.451, 0.602, 0.5672], ["Si", "2a", 0.2703, 0.9524, 0.6457], ["C", "2a", 0.0281, 0.094, 0.759], ["C", "2a", 0.0605, 0.8122, 0.7826], ["C", "2a", 0.0642, 0.3104, 0.153], ["C", "2a", 0.0992, 0.5948, 0.1789], ["C", "2a", 0.1057, 0.5338, 0.8093], ["C", "2a", 0.1093, 0.9542, 0.7374], ["C", "2a", 0.1451, 0.4521, 0.136], ["C", "2a", 0.1612, 0.8542, 0.4942], ["C", "2a", 0.2825, 0.2278, 0.507], ["C", "2a", 0.3243, 0.3857, 0.4855], ["C", "2a", 0.3327, 0.1629, 0.6239], ["C", "2a", 0.3747, 0.9584, 0.077], ["C", "2a", 0.4183, 0.4802, 0.5824], ["C", "2a", 0.4237, 0.8029, 0.0546], ["C", "2a", 0.4263, 1.0159, 0.1953], ["C", "2a", 0.4304, 0.2608, 0.7255], ["C", "2a", 0.4749, 0.4205, 0.704], ["C", "2a", 0.4826, 0.207, 0.8489], ["O", "2a", 0.1424, 0.679, 0.7586]], "relaxed_in": "r²SCAN+rVV10", "before_relaxation": {"source": "a measured one from the Crystallography Open Database", "space_group": "P2_1", "cell": {"a": 7.975, "b": 8.53, "c": 11.592, "beta": 108.39}, "sites": [["H", "2a", 0.018, 0, 0.2322], ["H", "2a", 0.056, 0.178, 0.7284], ["H", "2a", 0.061, 0.889, 0.4513], ["H", "2a", 0.091, 0.204, 0.1243], ["H", "2a", 0.138, 0.539, 0.899], ["H", "2a", 0.146, 0.678, 0.1683], ["H", "2a", 0.146, 0.726, 0.5157], ["H", "2a", 0.176, 0.44, 0.7871], ["H", "2a", 0.211, 0.151, 0.4493], ["H", "2a", 0.23, 0.439, 0.0972], ["H", "2a", 0.247, 0.843, 0.451], ["H", "2a", 0.279, 0.405, 0.4094], ["H", "2a", 0.304, 0.011, 0.017], ["H", "2a", 0.387, 0.761, 0.9722], ["H", "2a", 0.395, 0.095, 0.2131], ["H", "2a", 0.42, 0.863, 0.7204], ["H", "2a", 0.445, 0.087, 0.8687], ["H", "2a", 0.451, 0.561, 0.5678], ["Si", "2a", 0.2697, 0.9413, 0.6509], ["C", "2a", 0.027, 0.081, 0.7597], ["C", "2a", 0.0607, 0.8031, 0.7843], ["C", "2a", 0.063, 0.3001, 0.1534], ["C", "2a", 0.0993, 0.5808, 0.1804], ["C", "2a", 0.1066, 0.5258, 0.8072], ["C", "2a", 0.1093, 0.9428, 0.7399], ["C", "2a", 0.1434, 0.44, 0.1376], ["C", "2a", 0.1685, 0.8421, 0.5022], ["C", "2a", 0.2797, 0.2125, 0.5115], ["C", "2a", 0.323, 0.3676, 0.4879], ["C", "2a", 0.3295, 0.1495, 0.6273], ["C", "2a", 0.3742, 0.9437, 0.0822], ["C", "2a", 0.4192, 0.4597, 0.5811], ["C", "2a", 0.4237, 0.791, 0.0577], ["C", "2a", 0.4248, 0.998, 0.1992], ["C", "2a", 0.429, 0.2473, 0.7263], ["C", "2a", 0.4751, 0.4029, 0.7025], ["C", "2a", 0.4817, 0.1962, 0.8495], ["O", "2a", 0.1442, 0.6716, 0.7614]]}}, "measured": ["Measured at 123 K: a = 7.975 Å, b = 8.530 Å, c = 11.592 Å and β = 108.39° (Chem.Commun., 2012; COD 7108610). The relaxed volume is 5.0% smaller. In the measured cell, the relaxed fractional coordinates put every atom but H within 0.10 Å of its measured place, and every H within 0.25 Å. A measured place of H is often rough, above all where it was found with X-rays, which hardly see H and put it too near the atom that it is bonded to."], "notes_on_the_results": {"notes": ["DFT reaches this structure both by itself and after a learned potential has taken the relaxation's first steps. No distortion of lower symmetry was looked for, except any that an order of spins or orbitals brings, so the crystal may be unstable against one.", "The strongest bonds, judged by their lengths, form separate H₁₈SiC₁₈O groups, and the shortest contact between those is H–H at 2.12 Å. Between atoms other than H it is C–C at 3.47 Å.", "The formation energy is relative to H₂ molecules, diamond Si, graphite and O₂ molecules.", "No moments survive from a start with parallel spins.", "The band gap is indirect, from the zone-boundary point k = (0.5, 0, −0.5) to a point near k = (0.5, 0.33, −0.5). At their nearest, the two edges' k-points lie 0.25 Å⁻¹ apart. The least direct gap lies at the zone-boundary point k = (0.5, 0, −0.5). Here k is in the reciprocal axes of the conventional cell."]}, "run_times": {"relaxation_and_ground_state": ["The learned potential PET-MAD, first guess at the structure, which DFT may not use (76 atoms): 57 s on 4 vCPUs (AMD EPYC).", "r²SCAN+rVV10 single point, 2 runs (76 atoms, 12 k-points, spin-polarised): 16 to 17 s each on 16 vCPUs (AMD EPYC).", "r²SCAN+rVV10 relaxation, 4 runs (76 atoms): from 29 s (12 k-points, 9 steps) to 40 s (12 k-points, 12 steps) on 16 vCPUs, summing to 2.4 min.", "r²SCAN+rVV10 single point with band energies, 2 runs (76 atoms, 18 k-points): 20 s (bands at 14 k-points) and 48 s (bands at 64 k-points) on 16 vCPUs (AMD EPYC).", "Together these used 69 vCPU-minutes."]}}